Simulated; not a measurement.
{"formula": "BaIrV2O8", "space_group": "P-3", "property": "refractive index and optical absorption", "method": {"name": "r²SCAN by independent particles, moved to HSE06's gap, without excitons, local fields, phonons or spin–orbit coupling", "program": "dft", "known_error": "We have no test on magnets, and in our tests on 54 other crystals with direct gaps over 1.2 eV, it missed the refractive index measured below the gap by 3% on average."}, "notes": ["Spin–orbit coupling, which is left out, may change the gap and this spectrum.", "The onsets share the error of HSE06's gap. In our one test on a magnet of a 4d or 5d metal HSE06's gap was about 2 eV wider than the measured one, and in 44 magnetic insulators of 3d metals it missed by 0.7 eV on average.", "The remaining notes are on the crystal's structure and ground state.", "The ground state's two gaps alone don't show whether spin–orbit coupling has inverted the bands.", "The magnetic orders were compared without spin–orbit coupling, which is strong on Ir, and can change which is lowest.", "r²SCAN can choose the wrong magnetic order, or give one to a crystal that really has none."], "caution": "Some of these results are doubtful; see the notes after them.", "values": {"refractive_index_at_long_wavelengths": 2.41, "electronic_permittivity": 5.81, "refractive_index_at_589_nm": 2.35, "refractive_index_at_589_nm_by_polarisation": {"across c": 2.28, "along c": 2.49}, "birefringence_at_long_wavelengths": 0.218, "birefringence_at_589_nm": 0.211, "abbe_number": null, "onset_of_direct_absorption_at_1_per_μm_eV": 1.27, "onset_above_band_gap_eV": 0.0, "onset_of_direct_absorption_at_10_per_μm_eV": 1.28, "direct_absorption_at_589_nm_per_μm": 2.3, "efficiency_of_an_ideal_solar_cell_0.5_μm_thick_by_direct_absorption_percent": 18.4}, "structure": {"cell": {"a": 5.269, "c": 7.353}, "sites": [["Ba", "1a", 0, 0, 0], ["Ir", "1b", 0, 0, 0.5], ["V", "2d", "1/3", "2/3", 0.2706], ["O", "2d", "1/3", "2/3", 0.0459], ["O", "6g", 0.0616, 0.3189, 0.3352]], "relaxed_in": "r²SCAN", "starting_structure": "a calculated one from the Alexandria database"}, "ground_state": {"method": "r²SCAN", "program": "dft", "energy_above_hull_meV_per_atom": 59, "magnetic_order": "antiferromagnetic", "kind_of_order_is_decided_in_this_method": false}, "notes_on_the_results": {"notes": ["Every transition is moved up by 1.09 eV, which makes the least direct gap 1.27 eV, as in HSE06. That is also its band gap.", "The transition across r²SCAN's least direct gap is forbidden or nearly so: its Kane energy 2|p|²/m is under 0.01 eV. No transition at that point up to 3.0 eV higher has a mean Kane energy of 1 eV. But absorption is strong just above that gap, so the transition across the least direct gap doesn't describe the edge.", "Some polarisation reaches 1 per μm at 1.27 eV, and at 1.50 eV all of them do, a spread of 0.23 eV. By axis, it is first reached at 1.27 eV across c and 1.50 eV along c.", "Up to 8 eV, the mean ε₂, smoothed by 0.1 eV, has peaks of 4.8 at 1.4 eV, 5.6 at 3.5 eV and 5.8 at 5.7 eV.", "Light of 589 nm lies above the direct gap, so the index there is the real part of a complex one, which we haven't tested and which can change fast with the wavelength. The mean index rises by 0.2759 from 656 to 486 nm, for an Abbe number of 4.9, which doesn't count, since the crystal absorbs at or near those wavelengths.", "Sunlight (AM1.5G) offers 36.7 mA/cm² above the band gap of 1.27 eV, of which a film 500 nm thick on a mirror, with no reflection at its front, absorbs 20.9. With only the radiative loss of a perfect absorber with that gap, a film's efficiency would be 18.4%. That is as uncertain as the absorption near the edge.", "The shift exceeds the gap that it corrects, so the strength of the absorption near the edge is uncertain. Where that absorption is strong, the index is uncertain too, even at long wavelengths. In a magnet one shift for all transitions is crude, and those within an ion's own shell, which colour many such crystals, are missing. If p, d or f levels of Ir form a band edge, spin–orbit coupling mixes them, which can brighten a weak or forbidden transition, though not one that parity forbids, and can shrink the spread between polarisations.", "HSE06 can hold up moments and open a false gap in a compound of a 4d or 5d metal that is really a metal, as many ruthenates and molybdates are.", "The remaining notes are on the crystal's structure and ground state.", "The magnetic order is undecided, since the lowest states are too close to rank with confidence.", "Without a U, the gap in r²SCAN of a compound with moments on an open d shell can be several times too narrow.", "Spin–orbit coupling takes the ground state's largest spin moment from 0.45 to 0.17 μB."]}, "run_times": {"this_property": ["HSE06 single point with band energies (24 atoms, 32 k-points, bands at 1 k-point, spin-polarised): 48 s on 16 vCPUs (AMD EPYC).", "r²SCAN single point with independent-particle optics (24 atoms, 96 k-points, 216 bands, k·p interpolation between the k-points, spin-polarised): 70 s on 16 vCPUs (AMD EPYC).", "r²SCAN single point with independent-particle optics (24 atoms, 96 k-points, 1 k-point for the optics, 68 empty bands, spin-polarised): 34 s on 16 vCPUs (AMD EPYC).", "Together these used 41 vCPU-minutes."]}}